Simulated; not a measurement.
{"formula": "Nb2Ru3Sn2", "space_group": "R3m", "property": "band gap", "method": {"name": "HSE06, without phonons or spin–orbit coupling, but for the values that name the coupling", "program": "dft"}, "notes": ["The change that spin–orbit coupling makes to the gap is from HSE06 made self-consistent with it.", "Coordinates of k are in the reciprocal axes of the conventional cell."], "structure": {"cell": {"a": 4.44, "c": 21.544}, "sites": [["Nb", "3a", 0, 0, 0], ["Nb", "3a", 0, 0, 0.4931], ["Ru", "3a", 0, 0, 0.1235], ["Ru", "3a", 0, 0, 0.6191], ["Ru", "3a", 0, 0, 0.8717], ["Sn", "3a", 0, 0, 0.2535], ["Sn", "3a", 0, 0, 0.7425]], "relaxed_in": "r²SCAN", "starting_structure": "a calculated one from the Open Quantum Materials Database"}, "values": {"band_gap_eV": 0.71, "gap_type": "indirect", "valence_top_at": "Γ", "conduction_bottom_at": "zone-boundary point k = (0, 0.5, 1)", "least_direct_gap_eV": 1.44, "least_direct_gap_at": "zone-boundary point k = (0, 0.5, 1)", "band_gap_with_spin_orbit_eV": 0.7, "least_direct_gap_with_spin_orbit_eV": 1.38}, "ground_state": {"method": "r²SCAN", "program": "dft", "energy_above_hull_meV_per_atom": 0, "band_gap_eV": 0.27, "band_gap_with_spin_orbit_eV": 0.27, "magnetic_order": "none"}, "notes_on_the_results": {"on_the_method": {"known_error": "In our tests on 13 compounds of Ru, Rh or Os without moments, to which it gave under 2.3 eV, HSE06's gap was always wider than the measured one, by 0.35 eV on average."}}, "run_times": {"this_property": ["HSE06 single point with band energies (7 atoms, 108 k-points, bands at 5 k-points): 27 s on 16 vCPUs (AMD EPYC).", "HSE06 single point (7 atoms, 32 k-points): 10 s on 16 vCPUs (AMD EPYC).", "HSE06+SOC single point (7 atoms, 32 k-points): 45 s on 16 vCPUs (AMD EPYC).", "Together these used 22 vCPU-minutes."]}}